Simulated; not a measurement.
{"formula": "CsLaGeS4", "space_group": "P2_1/m", "property": "refractive index and optical absorption", "method": {"name": "r²SCAN+rVV10 by independent particles, moved to HSE06's gap, without excitons, local fields, phonons or spin–orbit coupling", "program": "dft", "known_error": "In our tests on 54 crystals with direct gaps over 1.2 eV, it missed the refractive index measured below the gap by 3% on average, while Abbe numbers were about a quarter too high, and absorption near the edge was often only half the measured."}, "notes": ["r²SCAN+rVV10 misplaces the f levels of La, so the transitions from or to them are unreliable.", "The onsets share the error of HSE06's gap. In our tests on 150 semiconductors to which it gave 1 to 4 eV, HSE06 missed the measured gap by 0.3 eV on average, and was up to about 1 eV too narrow in ionic ones.", "The remaining notes are on the crystal's structure and ground state.", "The gap in r²SCAN+rVV10 is typically 20 to 30% too narrow, by our tests."], "structure": {"cell": {"a": 6.6, "b": 6.756, "c": 9.436, "beta": 108.99}, "sites": [["Cs", "2e", 0.23, 0.25, 0.4363], ["La", "2e", 0.2662, 0.25, 0.9511], ["Ge", "2e", 0.7054, 0.25, 0.8237], ["S", "2e", 0.905, 0.25, 0.0637], ["S", "2e", 0.9006, 0.25, 0.6759], ["S", "4f", 0.4855, 0.5063, 0.7895]], "relaxed_in": "r²SCAN+rVV10", "starting_structure": "a calculated one from the Alexandria database"}, "values": {"refractive_index_at_long_wavelengths": 2.19, "electronic_permittivity": 4.78, "refractive_index_at_589_nm": 2.28, "refractive_index_at_589_nm_by_polarisation": {"at 34° from c": 2.23, "along b": 2.28, "at 15° from a": 2.32}, "birefringence_at_long_wavelengths": 0.076, "birefringence_at_589_nm": 0.096, "abbe_number": 18, "onset_of_direct_absorption_at_1_per_μm_eV": 3.8, "onset_above_band_gap_eV": 0.5, "onset_of_direct_absorption_at_10_per_μm_eV": 4.25, "direct_absorption_at_589_nm_per_μm": 0, "efficiency_of_an_ideal_solar_cell_0.5_μm_thick_by_direct_absorption_percent": 0.4}, "ground_state": {"method": "r²SCAN+rVV10", "program": "dft", "energy_above_hull_meV_per_atom": 0, "magnetic_order": "none"}, "notes_on_the_results": {"notes": ["Every transition is moved up by 0.64 eV, which makes the least direct gap 3.50 eV, as in HSE06. The band gap in HSE06 is 3.30 eV, and without phonons nothing is absorbed between the two.", "The transition across r²SCAN+rVV10's least direct gap, at Γ, is forbidden or nearly so: its Kane energy 2|p|²/m is under 0.01 eV. The first transition at that point whose mean Kane energy is 1 eV or more lies 0.31 eV higher.", "Direct absorption that is under 1 per μm, but can still matter in a thick piece, begins at the least direct gap of 3.50 eV.", "Some polarisation reaches 1 per μm at 3.79 eV, and at 3.95 eV all of them do, a spread of 0.16 eV. The first polarisation lies along b and the last at 40° from a, 90° apart.", "Up to 10 eV, the mean ε₂, smoothed by 0.1 eV, has a peak of 9.1 at 7.1 eV."]}, "run_times": {"this_property": ["HSE06 single point with band energies (14 atoms, 24 k-points, bands at 5 k-points): 26 s on 16 vCPUs (Intel Xeon).", "r²SCAN+rVV10 single point with independent-particle optics (14 atoms, 54 k-points, 153 bands, k·p interpolation between the k-points): 2.1 min on 4 vCPUs (Intel Xeon).", "r²SCAN+rVV10 single point with independent-particle optics (14 atoms, 54 k-points, 1 k-point for the optics, 55 empty bands): 62 s on 4 vCPUs (Intel Xeon).", "Together these used 20 vCPU-minutes."]}}